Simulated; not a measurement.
{"formula": "Mn11Pd21", "space_group": "P4/mmm", "property": "dilute substitutional solute", "of": {"solute": "Cu"}, "method": {"name": "r²SCAN supercell, relaxed in a fixed cell and corrected for its strain", "program": "dft", "known_error": "In pure non-magnetic metals, plain r²SCAN missed 22 measured heats of solution by 0.13 eV on average and up to 0.5, 32 changes of volume by 0.6 Å³ and up to 3.8, with transition metals' the worst, and 18 bindings with a vacancy by 0.07 eV and up to 0.2, and all three heats at saturation were 0.3 to 0.7 eV too high; no compound was checked; no magnet was checked in this functional."}, "notes": ["An element's sites are numbered in the order in which the structure lists them.", "The remaining notes are on the crystal's structure and ground state.", "r²SCAN can give a metal moments that are too large, or that the real one lacks, and can choose the wrong order.", "r²SCAN's large moments on Mn made several metals' volumes over 5% too large in our tests."], "structure": {"cell": {"a": 7.974, "c": 7.47}, "sites": [["Mn", "1a", 0, 0, 0], ["Mn", "2e", 0, 0.5, 0.5], ["Mn", "4j", 0.2572, 0.2572, 0], ["Mn", "4k", 0.2473, 0.2473, 0.5], ["Pd", "1b", 0, 0, 0.5], ["Pd", "1c", 0.5, 0.5, 0], ["Pd", "1d", 0.5, 0.5, 0.5], ["Pd", "2f", 0, 0.5, 0], ["Pd", "8s", 0.249, 0, 0.247], ["Pd", "8t", 0.2469, 0.5, 0.258]], "relaxed_in": "r²SCAN", "starting_structure": "a calculated one from the Materials Project"}, "values": {"replaces": "Pd", "site": ["Pd", "1d", 0.5, 0.5, 0.5], "heat_of_solution_from_its_element_eV": -0.35, "chemical_potential_of_the_replaced_atom_for_that_heat_from_its_element_eV": -0.24, "heat_of_solution_at_saturation_eV": -0.26, "change_of_volume_Å3_per_solute_atom": -3.4}, "ground_state": {"method": "r²SCAN", "program": "dft", "energy_above_hull_meV_per_atom": 22, "magnetic_order": "ferrimagnetic"}, "notes_on_the_results": {"notes": ["One atom of Cu took the place of one of Pd or Mn in a ferrimagnetic supercell of 64 atoms that repeats every 10.9 Å, and the atoms were relaxed in the fixed cell. Each of ten unlike sites was calculated.", "Its heat of solution on Pd3 is −0.35 eV, counted from fcc Cu (space group Fm-3m), so dissolving it gives off heat. By these energies the host lies above a mixture of other phases, and so can't grow in equilibrium. The conditions that those would set stand in for its growth, with a chemical potential, counted from the element at 0 K, of −0.24 eV for Pd. The heat would be −0.17 eV on Pd4, −0.15 eV on Pd1, −0.13 eV on Pd2, −0.08 eV on Mn2, −0.01 eV on Mn1, 0.06 eV on Pd6, 0.14 eV on Pd5, 0.23 eV on Mn4 and 0.34 eV on Mn3. At saturation the heat on Pd3 is −0.26 eV, with chemical potentials, counted from the elements at 0 K, of −0.09 eV for Cu and −0.24 eV for Pd, in equilibrium with solid MnPd₂ from the Materials Project, solid Mn₇Pd₉ from the Materials Project and solid MnPd₂Cu from OQMD. That heat depends on how stable solid MnPd₂Cu really is, for which only a predicted structure was used. With little or no cost even then, it may dissolve far beyond the dilute limit, or form a compound that isn't listed. The host lies 22 meV per atom above its competing phases of other formulas, and is taken as level with them for the chemical potentials, which is a convention: setting them by the host and some of those phases could move a heat by many times that much.", "With the Cu on Pd3, relaxing moves the nearest atoms: 8 Pd by 0.06 Å inwards; 4 Mn by 0.04 Å outwards. The Cu stays on the site, and as nearest neighbours has 8 Pd at 2.65 Å and 4 Mn at 2.89 Å. By the cell's stress and the host's bulk modulus, each atom of Cu would shrink the crystal by 3.4 Å³, or 23% of a mean atom's volume. The Cu has next to no moment. It changes the crystal's net moment by −0.13 μB.", "On Pd4 the Cu would change the volume by −3.4 Å³, and has 8 Pd at 2.66 to 2.71 Å and 4 Mn at 2.85 Å. On Pd1 it would change the volume by −3.5 Å³, and has 8 Pd at 2.69 Å and 4 Mn at 2.82 Å. On Pd2 it would change the volume by −3.3 Å³, and has 8 Pd at 2.73 Å and 4 Mn at 2.77 Å. On Mn2 it would change the volume by −2.9 Å³, and has 8 Pd at 2.67 to 2.76 Å and 4 Mn at 2.76 Å.", "No site between the atoms was calculated. Each cell was relaxed again after the Cu had been pushed 0.3 Å off its place, so that no symmetry could hold it. That gained no more than 0.02 eV. A lower form may still have been missed. Zero-point motion and the entropy of vibrations are left out."]}, "run_times": {"this_property": ["Choice of a supercell: 2 s on 16 vCPUs (AMD EPYC).", "r²SCAN single point (32 atoms, 288 k-points, spin-polarised): 4.6 min on 4 vCPUs (Intel Xeon 6975P-C).", "r²SCAN single point, 32 runs (spin-polarised): from 23 s (64 atoms, 16 k-points) to 24 min (64 atoms, 144 k-points) on 16 vCPUs, summing to 1.8 h.", "r²SCAN relaxation in a fixed cell, 30 runs (64 atoms, 16 k-points, spin-polarised): from 24 s to 7.0 min (both of those: 4 steps) on 16 vCPUs, summing to 70 min.", "Together these used 48 vCPU-hours.", "Its runs, timed or not, include those on the perfect crystal, but not any shared ones behind its elements' energies and its competing phases."]}}